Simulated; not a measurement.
{"formula": "TiCuGe2", "space_group": "P4/nmm", "property": "surface energy and work function", "of": {"face": "(1 1 2)", "termination": "Ge, with Ti2Cu2Ge2 at 0.29 Å beneath it as cut"}, "method": {"name": "r²SCAN on a slab", "program": "dft", "known_error": "In our r²SCAN tests, work functions were 0.2 eV too low on average and up to 0.7 (37 faces of 16 crystals), and five elements' mean surface energies within 21% of measurement; compounds' are untested."}, "notes": ["The surface stress is rough: in our test on one face of a metal, it went from 0.8 to 1.9 N/m with the mesh and the thickness.", "The slab is bare and stoichiometric. A learned potential (PET-OMat) chose its cut and starting positions, from which r²SCAN relaxed it. A reconstruction may have been missed, and no other thickness was tried."], "values": {"surface_energy_J_per_m2": 1.4, "work_function_eV": 4.64, "tensile_surface_stress_averaged_over_directions_N_per_m": 2.4, "outer_atoms_move_out_from_slab_middle_A": {"Ge": 0.07}}, "structure": {"origin_choice": 2, "cell": {"a": 3.676, "c": 8.796}, "sites": [["Ti", "2c", 0.25, 0.25, 0.2662], ["Cu", "2a", 0.75, 0.25, 0], ["Ge", "2b", 0.75, 0.25, 0.5], ["Ge", "2c", 0.25, 0.25, 0.8139]], "relaxed_in": "r²SCAN", "starting_structure": "a calculated one from the Alexandria database", "slab": {"atoms": 40, "thickness_A": 11.2, "surface_cell": {"a": 5.2, "b": 10.22, "gamma": 90.0}}}, "ground_state": {"method": "r²SCAN", "program": "dft", "energy_above_hull_meV_per_atom": 21, "magnetic_order": "none"}, "notes_on_the_results": {"notes": ["The cut breaks 15.1 Ti–Ge (2.69 to 2.76 Å), 7.5 Cu–Ge (2.46 Å), 7.5 Ti–Cu (2.98 Å), 3.8 Cu–Cu (2.60 Å) and 3.8 Ge–Ge (2.60 Å) bonds per nm², for the two new faces together."]}, "run_times": {"this_property": ["The learned potential PET-OMat, first guess at the structure, which DFT may not use (8 atoms): 7 s on 4 vCPUs (Intel Xeon).", "The learned potential PET-OMat, screening and relaxations of candidate slabs, 3 runs (at most 112 atoms): from 18 s (1 face) to 2.0 min (13 faces) on 16 vCPUs (Intel Xeon), summing to 2.8 min.", "r²SCAN relaxation in a fixed cell, 3 runs (cell with vacuum): from 99 s (16 atoms, 100 k-points, 5 steps) to 5.2 min (40 atoms, 28 k-points, 4 steps) on 16 vCPUs, summing to 11 min.", "r²SCAN single point, 2 runs (cell with vacuum): 35 s (24 atoms, 105 k-points) and 3.1 min (40 atoms, 66 k-points) on 16 vCPUs (AMD EPYC).", "r²SCAN single point, 4 runs: from 55 s (8 atoms, 1,800 k-points) to 5.6 min (8 atoms, 1,914 k-points) on 4 vCPUs (AMD EPYC), summing to 11 min.", "Together these used 5.4 vCPU-hours.", "These runs were for 3 cuts of its faces together."]}}